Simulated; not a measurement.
{"formula": "Ni6RhZn", "space_group": "P4/mmm", "property": "magnetocrystalline anisotropy and orbital moments", "method": {"name": "r²SCAN with spin–orbit coupling, in the projected form, by second variation, summed by tetrahedra, without the spins' canting", "program": "dft", "known_error": "On 20 ferromagnetic metals in our tests, given their measured structures and orders, it had the measured easy direction for 16 and the anisotropy constant within a factor of two for 10, but another order can reverse its sign. r²SCAN has no unique form for spins that can tilt. On 60 random magnets with small cells, in the DFT code but with smearing, older PAW data and coarser k-meshes, the spin–orbit part in its multicollinear form, which we trust less, differed from the projected form's by a median of 21%, and had the other sign for 6."}, "notes": ["The anisotropy is for 0 K, and includes the dipolar energy. We haven't tested the orbital moments against measurements.", "An element's sites are numbered as they come in the structure.", "The remaining notes are on the crystal's structure and ground state.", "r²SCAN can give a metal moments that are too large, or that the real one lacks, and can choose the wrong order."], "caution": "Some of these results are doubtful; see the notes after them.", "values": {"anisotropy_constant_MJ_per_m3": -0.016, "anisotropy_energy_meV_per_magnetic_atom": -0.0013, "easy_plane_at_right_angles_to": "c", "direction_is_clear_of_the_k_point_error": false, "spin_magnetisation_T": 0.63, "orbital_moments_μB": {"spins along c": {"Ni1": 0.059, "Ni2": 0.035, "Ni3": 0.047, "Rh": 0.058}, "spins along a": {"Ni1": 0.056, "Ni2": 0.044, "Ni3": 0.043, "Rh": 0.071}}}, "structure": {"cell": {"a": 3.567, "c": 7.079}, "sites": [["Ni", "1a", 0, 0, 0], ["Ni", "1b", 0, 0, 0.5], ["Ni", "4i", 0, 0.5, 0.2521], ["Rh", "1c", 0.5, 0.5, 0], ["Zn", "1d", 0.5, 0.5, 0.5]], "relaxed_in": "r²SCAN", "starting_structure": "a calculated one from the Alexandria database"}, "ground_state": {"method": "r²SCAN", "program": "dft", "energy_above_hull_meV_per_atom": 48, "magnetic_order": "ferromagnetic"}, "notes_on_the_results": {"notes": ["Spin–orbit coupling is added to the collinear state by second variation. In r²SCAN the spin moments within atomic spheres are Ni1 0.85, Ni2 0.64, Ni3 0.74, Rh 0.89, Zn −0.04 μB. The magnetic atoms are taken to be those of Ni1, Ni2, Ni3 and Rh.", "The spins come out lying in the plane at right angles to c. Along c they cost 0.0013 meV per magnetic atom more, so K = −0.016 MJ/m³, to within about 0.055 from the k-points and how they are summed. K is too near its error, so which direction is easier isn't settled.", "In meV per magnetic atom, the energy along a less that along c is made of −0.0024 from spin–orbit coupling in second variation with smearing, +0.0020 from removing the smearing and −0.0009 from the dipolar fields between the atoms (without a sample's shape). Half the change in each element's spin–orbit energy is Ni +0.0558, Rh −0.0559, Zn −0.0020. That splits what two elements cause together equally between them, and would add up to the first part if second order were exact. The shares leave out what removing the smearing adds, so they are at best a rough guide to which element causes the anisotropy.", "Orbital moments are means over a site's atoms, projected on orthogonalised (Löwdin) atomic orbitals, in second variation, and positive where parallel to the atom's spin.", "The anisotropy field 2|K|/M would be 0.063 T, but no field, magnetic hardness or energy product is given as a value, since K's sign isn't settled.", "The elements' parts nearly cancel, so second variation may be far off a self-consistent result.", "The dipolar part is summed over the spin density of the run without spin–orbit coupling. It leaves out each atom's field on itself, taking an atom to be all the points that lie nearest to it.", "In its projected form, r²SCAN sees the spin density only along the direction that is being tested, so a tilt of the spins away from that direction has no exchange field. Symmetry lets the spins cant when they lie along some of these directions. The projected form leaves out the energy of that canting, which can exceed the whole anisotropy, and reverse its sign.", "The finest k-mesh has 3,456 points. The directions' energies are summed on it by tetrahedra, which have no smearing but converge more slowly with the k-mesh. The density, the spin and orbital moments and the elements' shares have a Gaussian smearing of 0.1 eV. The PAW data and the cutoff, of 528 eV, are the defaults of the DFT code.", "The remaining notes are on the crystal's structure and ground state.", "The ground state leaves out spin–orbit coupling, which is strong on Rh, and can change or remove the moments, and with them the order and any gap."]}, "run_times": {"this_property": ["r²SCAN single point (8 atoms, 432 k-points, spin-polarised): 15 s on 4 vCPUs (Intel Xeon).", "NumPy and SciPy, dipolar sum over the spin density: 3 s on 4 vCPUs (Intel Xeon).", "r²SCAN single point with force-theorem magnetic anisotropy, continued from the converged state (8 atoms, 432 k-points, 3,456-point k-mesh for the non-self-consistent bands, spin-polarised): 2.0 min on 4 vCPUs (Intel Xeon).", "Together these used 9.2 vCPU-minutes."]}}